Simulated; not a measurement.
{"formula": "Y3MgRuIr2Zn2", "space_group": "Amm2", "property": "surface energy and work function", "of": {"face": "(0 3 1)", "terminations": ["Zn, with Y at 0.26 Å beneath it as cut", "MgZn, with RuIr2 at 0.91 Å beneath it as cut"]}, "method": {"name": "r²SCAN on a slab", "program": "dft", "known_error": "In our r²SCAN tests on four faces of Fe and Ni, work functions were 0.25 to 1.0 eV too low, and Fe's mean surface energy matched measurement; other magnets' are untested."}, "notes": ["The slab was started in the crystal's magnetic order, and no other was tried at the face.", "The surface stress is rough: in our test on one face of a metal, it went from 0.8 to 1.9 N/m with the mesh and the thickness.", "The slab's two sides differ, so its energy and stress are their means, and any pair of numbers is in the order of the terminations.", "The slab is bare and stoichiometric. A learned potential (PET-OMat) chose its cut and starting positions, from which r²SCAN relaxed it, with its middle held. A reconstruction may have been missed, and no other thickness was tried.", "The values leave out spin–orbit coupling."], "caution": "The crystal's structure or ground state is in some doubt; see the notes after the results.", "values": {"mean_surface_energy_J_per_m2": 1.37, "work_function_eV": [3.0, 3.98], "mean_tensile_surface_stress_averaged_over_directions_N_per_m": 1.5, "outer_atoms_move_out_from_slab_middle_A": [{"Zn": -0.09}, {"Mg": 0.08, "Zn": -0.22}]}, "structure": {"cell": {"a": 3.899, "b": 12.443, "c": 7.163}, "sites": [["Y", "2a", 0, 0, 0], ["Y", "4d", 0, 0.2087, 0.3997], ["Mg", "2b", 0.5, 0, 0.3594], ["Ru", "2a", 0, 0, 0.617], ["Ir", "4e", 0.5, 0.1673, 0.1042], ["Zn", "4e", 0.5, 0.1247, 0.7229]], "relaxed_in": "r²SCAN", "starting_structure": "a calculated one from the Open Quantum Materials Database", "slab": {"atoms": 36, "thickness_A": 14.4, "surface_cell": {"a": 3.9, "b": 12.42, "gamma": 90.0}}}, "ground_state": {"method": "r²SCAN", "program": "dft", "energy_above_hull_meV_per_atom": 37, "magnetic_order": "antiferromagnetic", "kind_of_order_is_decided_in_this_method": false}, "notes_on_the_results": {"notes": ["The cut breaks 12.4 Y–Zn (3.11 to 3.20 Å), 8.3 Y–Ir (2.89 to 2.95 Å), 8.3 Y–Mg (3.23 to 3.26 Å), 6.2 Ir–Zn (2.72 to 2.78 Å), 4.1 Y–Y (3.69 Å), 2.1 Mg–Ir (2.77 Å) and 2.1 Y–Ru (3.03 Å) bonds per nm², for the two new faces together.", "Another cut of this face gives 1.43 J/m², as the mean of its two sides.", "The remaining notes are on the crystal's structure and ground state.", "The magnetic order is undecided, since the lowest states are too close to rank with confidence. DFT often gives a metal weak moments that the real one lacks, so this one's may not be real."]}, "run_times": {"this_property": ["The learned potential PET-OMat, first guess at the structure, which DFT may not use (18 atoms): 8 s on 4 vCPUs (AMD EPYC).", "The learned potential PET-OMat, screening and relaxations of candidate slabs, 3 runs (at most 96 atoms): from 37 s (1 face) to 3.5 min (12 faces) on 16 vCPUs (AMD EPYC), summing to 5.7 min.", "r²SCAN relaxation in a fixed cell, 5 runs (spin-polarised, cell with vacuum): from 2.0 min (18 atoms, 60 k-points, 5 steps) to 21 min (72 atoms, 20 k-points, 5 steps) on 16 vCPUs (Intel Xeon), summing to 34 min.", "r²SCAN single point, 10 runs (spin-polarised): from 1.8 min (18 atoms, 112 k-points, cell with vacuum) to 29 min (72 atoms, 42 k-points, cell with vacuum) on 16 vCPUs, summing to 57 min.", "Together these used 26 vCPU-hours.", "These runs were for 5 cuts of its faces together."]}}